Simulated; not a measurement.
{"formula": "Co", "space_group": "P6_3/mmc", "property": "sound speeds, the Debye temperature, and rough estimates of the thermal conductivity", "method": {"name": "Christoffel's equation for sound, starting from the crystal as relaxed in vdW-DF2", "program": "VASP 6.6.1", "run_in": "vdW-DF2", "by_quantity": ["Debye temperature, longitudinal speed of sound, transverse speed of sound: vdW-DF2, from the elastic constants"], "in_general": "The elastic constants, from strained cells in the ground state's own method, give the speeds and the Debye temperature. Cahill's model gives the conductivity of a glass, and Slack's formula a rough one for the crystal, with no scattering calculated and the anharmonicity guessed from Poisson's ratio. In our test on 51 measured crystals, with r²SCAN's elastic constants, Slack's was typically off by a factor of 2.6, either way. The ground state's own program gives the stresses. Our own scripts fit the elastic constants to them, and apply the published formulas."}, "values": {"longitudinal_sound_speed_of_a_polycrystal_in_km/s": 5.83, "shear_sound_speed_of_a_polycrystal_in_km/s": 3.12, "Debye_mean_of_the_sound_speeds_in_km/s": 3.47, "highest_sound_speed_in_any_direction_in_km/s": 6.28, "lowest_sound_speed_in_any_direction_in_km/s": 2.96, "acoustic_impedance_of_a_polycrystal_in_MRayl": 49.0, "Debye_temperature_from_the_elastic_constants_in_K": 456, "least_lattice_thermal_conductivity_at_300_K_by_Cahill's_model_in_W/(m_K)": 1.12, "lattice_thermal_conductivity_at_300_K_by_Slack's_formula_in_W/(m_K)": null}, "structure": {"cell": {"a": 2.554, "c": 4.122}, "sites": [["Co", "2c", "1/3", "2/3", 0.25]], "relaxed_in": "vdW-DF2", "starting_structure": "a measured one from the Crystallography Open Database"}, "notes_on_the_results": {"notes": ["Sound, from the elastic constants by VASP's vdW-DF2: in a polycrystal 5.83 km/s lengthwise and 3.12 in shear, from a bulk modulus of 177 GPa, a shear modulus of 81.6 GPa and a density of 8.40 g/cm³. Its acoustic impedance is 49.0 MRayl.", "The three waves' speeds in km/s are 5.86, 3.01 and 2.96 along a; 6.28, 3.01 and 3.01 along c. Over all directions they range from 2.96 to 6.28.", "Debye temperature: 456 K, from a mean speed of 3.47 km/s, which is over the single crystal's directions and weights the slowest waves most.", "Cahill's model gives 1.12 W/(m K) at 300 K for the conductivity that its lattice would have as a glass, which is roughly the least that it could have.", "In vdW-DF2 it is a metal, whose electrons carry and scatter heat, so Slack's estimate is left out."]}, "run_times": {"this_calculation": ["The learned potential PET-OMat, finite-difference Hessian to precondition DFT's relaxation, 5 runs (2 atoms): 1 to 11 s each on 4 vCPUs (AMD EPYC), summing to 24 s.", "VASP, vdW-DF2 relaxation in a fixed cell for the elastic constants, 5 runs (2 atoms, 20,480 k-points, spin-polarised): from 1.8 min (1 step) to 65 min (3 steps) on 16 vCPUs, summing to 2.0 h.", "Together these used 32 vCPU-hours."]}}